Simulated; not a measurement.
{"formula": "Sr3Te2S", "space_group": "I4/mmm", "property": "point defect", "of": {"defect": "S vacancy"}, "method": {"name": "DD-RSH-CAM supercell at one k-point, with the atoms held where r²SCAN+rVV10 left them after a search in PBEsol, and corrected for its size", "program": "VASP 6.6.1, with our DFT code for the band gap and the permittivities, and pydefect 0.10.1 for the correction", "known_error": "Seven anion vacancies' levels were 0.2 eV from measured ones on average."}, "notes": ["Charges from +2 to 0 were calculated, in a supercell of 54 atoms whose images lie 13.7 Å apart. There, at one mean-value k-point, away from Γ, VASP relaxed seven defect structures with PBEsol, and then, with r²SCAN+rVV10, the best at each charge that the defect held. A relaxation stops, often at its first step in the second functional, once it is predicted to gain under 4 meV more in the first or 8 meV in the second, and that gain is counted. One that runs out of steps may have up to 50 meV left. The size correction (after Kumagai and Oba) uses a static permittivity of 10.3 to 15.3 by axis.", "The remaining notes are on the crystal's structure and ground state.", "The gap in r²SCAN+rVV10 is typically 20 to 30% too narrow, by our tests.", "With spin–orbit coupling a gap in r²SCAN+rVV10 is usually too narrow, so it needn't be nearer the real one than the gap without."], "caution": "Some of these results are doubtful; see the notes after them.", "structure": {"cell": {"a": 4.589, "c": 19.305}, "sites": [["Sr", "2a", 0, 0, 0], ["Sr", "4e", 0, 0, 0.3433], ["Te", "4e", 0, 0, 0.168], ["S", "2b", 0, 0, 0.5]], "relaxed_in": "r²SCAN+rVV10", "starting_structure": "a calculated one from the Alexandria database"}, "values": {"host_band_gap_eV": 3.03, "stable_charges": [2, 1, 0], "further_charges_may_be_stable": true, "transition_levels": [{"charges": "+2/+1", "above_valence_band_eV": 1.66, "below_conduction_band_eV": 1.37}, {"charges": "+1/0", "above_valence_band_eV": 2.53, "below_conduction_band_eV": 0.5}]}, "ground_state": {"method": "r²SCAN+rVV10", "program": "our DFT code", "energy_above_hull_meV_per_atom": 64, "magnetic_order": "none"}, "notes_on_the_results": {"notes": ["VASP then ran DD-RSH-CAM on three of the defect's structures and on the perfect cell, with the atoms held. Those are the states that were stable in r²SCAN or might become so, and the hybrid hasn't tested any other charge. The valence-band top is the perfect cell's highest level, moved by r²SCAN's step from its k-point to the true top, and the gap of 3.0 eV is DD-RSH-CAM's by our DFT code. These values leave out spin–orbit coupling, which narrows the ground state's gap by 0.26 eV. DD-RSH-CAM's share of exact exchange falls from 100% at short range to 20% at long range, which is the inverse of the crystal's electronic permittivity, and is half way between at 0.4 Å.", "As the Fermi level rises through the gap, the defect's charge goes from +2 to +1, then 0. (+2/+1) lies 1.66 eV above the valence-band top and 1.37 eV below the conduction-band bottom. (+1/0) lies 2.53 eV above the valence-band top and 0.50 eV below the conduction-band bottom. No negative state was found to be stable in the gap.", "Counting from the valence-band top, the study from r²SCAN+rVV10's energies, in HSE06's gap of 2.5 eV, has (+2/+1) at 1.21 eV; (+1/0) at 2.21 eV. That puts (+2/+1) 1.29 eV and (+1/0) 0.30 eV below HSE06's conduction-band bottom.", "At a charge of +2, its 6 nearest Sr (at first 3.03 to 3.24 Å away) move about 0.35 Å outwards. At a charge of +1, with one unpaired electron and 54% of the atoms' spin on six Sr, its 6 nearest Sr (at first 3.03 to 3.24 Å away) move about 0.2 Å outwards. At a charge of 0, its 6 nearest Sr (at first 3.03 to 3.24 Å away) move about 0.1 Å outwards.", "No run was made at a negative charge, since the search stops where PBEsol shows no level of the defect's own for more electrons, so such a state isn't ruled out."]}, "run_times": {"this_property": ["Our DFT code, r²SCAN DFPT permittivity and Born charges with their ground state (6 atoms, 72 k-points, further k-points of its own for the field's response): 47 s on 4 vCPUs (Intel Xeon).", "Our DFT code, RPA@r²SCAN dielectric matrix at one q-point with its ground state (6 atoms, 9 k-points, 848 empty bands, 150 eV screening cutoff): 35 s on 16 vCPUs (Intel Xeon).", "Our DFT code, DD-RSH-CAM single point (6 atoms, 75 k-points): 43 s on 16 vCPUs (Intel Xeon).", "Our DFT code, DD-RSH-CAM's screened stand-in single point with band energies (6 atoms, 75 k-points, bands at 3 k-points): 60 s on 16 vCPUs (Intel Xeon).", "Our DFT code, r²SCAN single point, 2 runs (6 atoms): 5 s (75 k-points) and 7 s (243 k-points) on 4 vCPUs (AMD EPYC).", "Our DFT code, r²SCAN single point with band energies, 4 runs (6 atoms): from 5 s (75 k-points, bands at 6 k-points) to 10 s (75 k-points, bands at 50 k-points) on 4 vCPUs, summing to 30 s.", "Our DFT code, HSE06 single point with band energies (6 atoms, 75 k-points, bands at 3 k-points): 66 s on 16 vCPUs (Intel Xeon).", "Our DFT code, r²SCAN DFPT Γ-point phonons, permittivity and Born charges with their ground state (6 atoms, 72 k-points, further k-points of its own for the field's response): 26 s on 16 vCPUs (Intel Xeon).", "pydefect, finite-size charge corrections, 8 runs: 2 s each on 4 vCPUs (AMD EPYC), summing to 16 s.", "Its runs, timed or not, include those on the perfect crystal, and the semilocal search for the defect's structures."]}}